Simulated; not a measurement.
{"material": "amorphous Hf₆₄Al₁₈Zr₁₈ oxide", "nominal_atomic_percent": {"Al": 6.19, "Hf": 21.99, "O": 65.64, "Zr": 6.19}, "how_its_cells_were_made": "The learned potential PET-MAD-S 1.6 cooled 6 melts of about 99 atoms (starting temperature 3700 to 4300 K) at 82 to 96 K/ps, with its pressure corrected to DFT's, to 45% of their starting temperature, and then to 300 K in a few ps. VASP, in r²SCAN+rVV10 without spin, then relaxed each glass's atoms and volume at 0 K. Springs kept the hot anions from pairing. So fast a quench leaves more disorder than a real glass has, and the composition may really crystallise or unmix.", "cell": "Number 6 of 6. One cell's values scatter about the glass's.", "atoms_in_the_cell": {"Al": 6, "Hf": 21, "O": 63, "Zr": 6}, "structure": {"method": "A learned potential's quench, last relaxed in r²SCAN+rVV10 by our DFT code.", "cubic_cell_side_angstrom": 10.535, "positions_angstrom": {"Al": [[0.01, 0.25, 0.6], [7.39, 0.36, 4.84], [10.21, 1.94, 8.4], [9.33, 4.92, 8.82], [0.16, 5.53, 4.74], [7.92, 9.5, 1.26]], "Hf": [[5.2, 8.99, 9.91], [6.15, 4.15, 10.36], [2.89, 1.68, 4.14], [3.74, 7.07, 7.43], [2.65, 8.73, 4.61], [5.88, 3.45, 3.87], [7.06, 1.15, 8.3], [1.62, 9.73, 8.11], [4.54, 0.03, 6.77], [9.9, 7.64, 9.83], [8.38, 3.31, 5.82], [6.17, 7.82, 4.72], [2.42, 9.16, 1.16], [10.49, 2.66, 3.39], [1.77, 4.48, 9.26], [6.88, 6.16, 7.56], [0.79, 6.49, 1.95], [9.61, 8.15, 6.23], [8.42, 2.41, 0.87], [3.54, 5.7, 4.49], [5.22, 6.67, 1.7]], "O": [[5.47, 7.44, 8.55], [6.33, 9.64, 3.87], [4.72, 8.67, 6.01], [3.53, 10.33, 3.53], [9.8, 6.18, 3.39], [7.68, 4.34, 4.14], [9.76, 1.25, 2.02], [1.68, 5.5, 3.78], [4.42, 5.16, 0.43], [2.02, 7.92, 2.77], [4.6, 4.96, 2.89], [6.32, 3.19, 5.96], [8.36, 4.7, 7.28], [6.79, 6.7, 3.17], [5.11, 1.71, 8.13], [1.61, 10.45, 10.15], [8.84, 1.59, 4.52], [3.81, 10.16, 8.64], [2.56, 9.88, 6.3], [1.89, 3.02, 2.93], [7.63, 7.39, 6.11], [2.07, 2.78, 0.06], [7.21, 0.62, 1.41], [7.0, 2.27, 9.9], [8.69, 9.71, 5.29], [6.86, 3.56, 1.83], [10.35, 8.75, 8.01], [10.25, 3.85, 5.03], [0.28, 5.91, 9.16], [4.17, 10.49, 0.69], [0.94, 10.15, 2.04], [8.73, 1.92, 7.41], [5.81, 4.55, 8.37], [6.78, 5.94, 0.71], [4.32, 2.22, 2.72], [2.89, 2.87, 8.26], [8.41, 4.21, 10.19], [9.54, 3.79, 2.03], [6.35, 1.53, 3.89], [0.56, 8.8, 4.88], [3.15, 5.21, 7.83], [1.0, 1.11, 4.35], [9.31, 9.47, 0.13], [1.09, 7.86, 0.4], [9.47, 6.59, 0.98], [5.25, 6.06, 6.0], [0.1, 3.63, 8.51], [4.62, 2.69, 0.2], [10.4, 6.41, 6.16], [3.9, 3.82, 5.05], [6.52, 0.35, 6.4], [8.8, 9.15, 2.69], [3.97, 7.86, 0.65], [9.73, 1.47, 10.04], [3.84, 1.62, 5.89], [6.74, 9.97, 9.14], [0.91, 0.97, 7.77], [4.37, 7.45, 3.67], [2.63, 7.04, 5.72], [6.35, 8.66, 1.06], [2.51, 7.94, 8.58], [1.8, 5.15, 0.83], [8.36, 6.7, 8.83]], "Zr": [[10.05, 10.19, 3.73], [4.46, 3.49, 7.08], [8.21, 5.43, 2.2], [5.45, 0.38, 2.42], [3.42, 1.52, 9.68], [3.29, 3.73, 1.45]]}}, "density": {"method": "The volume that VASP's r²SCAN+rVV10 gave after the learned potential's quench.", "known_error": "It was 4% from the measured density (root mean square) in 45 oxide glasses and dense films.", "g_per_cm3": 7.76}, "thermal_conductivity": {"method": "Calculated by the harmonic theory of Allen and Feldman, in r²SCAN+rVV10 without spin, by our plane-wave PAW DFT code. That relaxed the cell's atoms again at its volume, to 0.003 eV/Å, and found its force constants by perturbation theory, at 500 eV and Γ. They were interpolated to 4×4×4 wavevectors, with the long-ranged forces of the Born charges. A mode's diffusivity sums its couplings to the others by the heat flux, and we gave that sum's delta function a Gaussian's standard deviation of 1.3 meV, which is four spacings of the lower half of the modes. The modes have Bose–Einstein statistics, and the structure is frozen at every temperature. Anharmonicity, the long free paths of sound waves, any electrons' heat and a film's interfaces are left out.", "known_error": "It usually reads low, and it failed its check on films. For about 55 bulk oxide glasses at room temperature, it gave a median 0.8 of the measured value, and 0.65 to 1.1 for eight in ten. About a quarter of those were measured as diffusivities, which we multiplied by our own heat capacities. For 19 oxide and nitride films the median was 0.8 too, but that range was 0.5 to 1.6, and it predicted the changes between one laboratory's films no better than assuming none. In–Zn and In–Ga–Zn oxides read 0.45 to 0.75, and no oxide of Hf or Zr could be checked. Other temperatures are nearly unchecked, and the cold values can be much lower still, as Si₃N₄'s was at 100 K.", "at_300_k_w_per_m_k": 0.837, "along_x_y_and_z_at_300_k_w_per_m_k": [0.87, 0.832, 0.809], "by_temperature_w_per_m_k": {"100 K": 0.397, "150 K": 0.557, "200 K": 0.68, "250 K": 0.771, "300 K": 0.837, "400 K": 0.92, "500 K": 0.966, "600 K": 0.994}}, "dielectric_response": {"method": "Perturbation theory in r²SCAN+rVV10 by our DFT code, on a shifted 2×2×2 mesh, with the ions' part from the harmonic modes at Γ. One soft mode can dominate that part in a cell.", "known_error": "These weren't themselves checked against measurements. In 356 oxide cells both constants were a median 2% above those of a method in VASP, whose static constant erred by about 25% against measured oxides. That one was 1.6 to 1.8 times too high for five of nine films with much La or Zr, and only 0.4 to 0.6 of the four highest measured constants, those of Nb₂O₅, SrTa₂O₆, LaLuO₃ and a bismuth borate.", "electronic_dielectric_constant": 4.17, "static_dielectric_constant": 17.6, "mean_born_charges_e": {"Al": 3.05, "Hf": 4.91, "O": -2.41, "Zr": 5.03}}, "run_times": ["r²SCAN+rVV10 relaxation, perturbation theory with a field and Allen–Feldman sums in our DFT code (96 atoms): 650 s on 16 vCPUs (AMD EPYC)."]}